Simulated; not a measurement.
{"formula": "AgInSeS", "space_group": "I2_12_12_1", "property": "point defect", "of": {"defect": "S vacancy"}, "method": {"name": "DD-RSH-CAM supercell at one k-point, with the atoms held where r²SCAN+rVV10 left them after a search in PBEsol, and corrected for its size", "program": "VASP 6.6.1, with our DFT code for the band gap and the permittivities, and pydefect 0.10.1 for the correction", "known_error": "Seven anion vacancies' levels were 0.2 eV from measured ones on average."}, "notes": ["Charges from +2 to −2 were calculated, in a supercell of 48 atoms whose images lie 11.2 Å apart. There, at one mean-value k-point, away from Γ, VASP relaxed 13 defect structures with PBEsol, and then, with r²SCAN+rVV10, the best at each charge that the defect held. A relaxation stops, often at its first step in the second functional, once it is predicted to gain under 4 meV more in the first or 8 meV in the second, and that gain is counted. One that runs out of steps may have up to 50 meV left. The size correction (after Kumagai and Oba) uses a static permittivity taken as 10.3 to 10.7 by axis. In our DFT code's perturbation theory with r²SCAN a polar vibration is too near zero in frequency to fix the permittivity, and that vibration is taken as real and very soft.", "The remaining notes are on the crystal's structure and ground state.", "r²SCAN+rVV10 puts Cu's and Ag's filled d levels too high, so such a compound's gap is typically 0.6 to 1.1 eV too narrow, and can close."], "values": {"host_band_gap_eV": 1.64, "stable_charges": [2, 0], "further_charges_may_be_stable": true, "transition_levels": [{"charges": "+2/0", "above_valence_band_eV": 0.67, "below_conduction_band_eV": 0.97}]}, "structure": {"cell": {"a": 5.875, "b": 6.081, "c": 11.544}, "sites": [["Ag", "4c", 0, 0.25, 0.1054], ["In", "4c", 0, 0.25, 0.6253], ["Se", "4a", 0.757, 0, 0.25], ["S", "4b", 0.25, 0.9792, 0]], "relaxed_in": "r²SCAN+rVV10", "starting_structure": "a calculated one from the Materials Project"}, "ground_state": {"method": "r²SCAN+rVV10", "program": "our DFT code", "energy_above_hull_meV_per_atom": 5, "magnetic_order": "none"}, "notes_on_the_results": {"notes": ["VASP then ran DD-RSH-CAM on five of the defect's structures and on the perfect cell, with the atoms held. Those are the states that were stable in r²SCAN or might become so, and the hybrid hasn't tested any other charge. The valence-band top is the perfect cell's highest level, moved by r²SCAN's step from its k-point to the true top, and the gap of 1.6 eV is DD-RSH-CAM's by our DFT code. DD-RSH-CAM's share of exact exchange falls from 100% at short range to 14% at long range, which is the inverse of the crystal's electronic permittivity, and is half way between at 0.4 Å.", "As the Fermi level rises through the gap, the defect's charge goes from +2 to 0. (+2/0) lies 0.67 eV above the valence-band top and 0.97 eV below the conduction-band bottom. It takes more than one electron at once, and there the charge +1 lies at most 0.67 eV higher (which is what a free hole adds to the charge of 0), so the size of any negative U isn't known. No negative state was found to be stable in the gap (though the crossing (0/−1) lies only 0.02 eV inside the conduction band).", "Counting from the valence-band top, the study from r²SCAN+rVV10's energies, in HSE06's gap of 1.2 eV, has (+2/0) at 0.28 eV. That puts (+2/0) 0.95 eV below HSE06's conduction-band bottom.", "At a charge of +2, its 2 nearest In (at first 2.49 Å away) move about 0.85 Å outwards, and its 2 nearest Ag (at first 2.52 Å away) move about 0.85 Å outwards. At a charge of 0, its 2 nearest In (at first 2.49 Å away) move about 0.5 Å inwards, and its 2 nearest Ag (at first 2.52 Å away) move about 0.7 Å inwards."]}, "run_times": {"this_property": ["Our DFT code, r²SCAN DFPT permittivity and Born charges with their ground state (8 atoms, 200 k-points, further k-points of its own for the field's response): 53 s on 16 vCPUs (AMD EPYC).", "Our DFT code, RPA@r²SCAN dielectric matrix at one q-point with its ground state (8 atoms, 4 k-points, 860 empty bands, 150 eV screening cutoff): 30 s on 16 vCPUs (Intel Xeon).", "Our DFT code, DD-RSH-CAM single point (8 atoms, 75 k-points): 87 s on 16 vCPUs (AMD EPYC).", "Our DFT code, DD-RSH-CAM's screened stand-in single point with band energies (8 atoms, 75 k-points, bands at 1 k-point): 81 s on 16 vCPUs (AMD EPYC).", "Our DFT code, r²SCAN single point, 2 runs (8 atoms): 9 s (48 k-points) and 16 s (200 k-points) on 4 vCPUs (AMD EPYC).", "Our DFT code, r²SCAN single point with band energies, 2 runs (8 atoms, 128 k-points): 13 s (bands at 4 k-points) and 28 s (bands at 115 k-points) on 4 vCPUs (AMD EPYC).", "Our DFT code, HSE06 single point with band energies (8 atoms, 75 k-points, bands at 1 k-point): 75 s on 16 vCPUs (AMD EPYC).", "Our DFT code, r²SCAN single point with band energies (8 atoms, 5×5×5 k-mesh, bands at 4 k-points): 16 s on 4 vCPUs (Intel Xeon 6975P-C).", "Our DFT code, r²SCAN DFPT Γ-point phonons, permittivity and Born charges with their ground state (8 atoms, 200 k-points, further k-points of its own for the field's response): 50 s on 16 vCPUs (AMD EPYC).", "Our DFT code, r²SCAN DFPT Γ-point phonons with their ground state (8 atoms, 720 k-points): 64 s on 16 vCPUs (AMD EPYC).", "pydefect, finite-size charge corrections, 18 runs: 2 to 3 s each on 4 vCPUs, summing to 47 s.", "Its runs, timed or not, include those on the perfect crystal, and the semilocal search for the defect's structures."]}}